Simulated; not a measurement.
{"formula": "Y6WBi2", "space_group": "P-62m", "property": "plasma frequency and Fermi velocity", "method": {"name": "r²SCAN+rVV10", "program": "The DFT code and BoltzTraP2 26.3.1", "known_error": "In our tests on 28 metals, its plasma frequencies missed the measured ones by 13% in the median and were mostly too high, most of all in the magnets Fe and FeSn, at 1.7 and 2.6 times the measured."}, "notes": ["BoltzTraP2 interpolated the bands from 80 irreducible k-points. The sums over the Fermi surface are at 300 K, without spin–orbit coupling. The plasma frequency is Drude's, unscreened. All electrons are taken to have one mean free path λ, which isn't calculated. Correlations that make electrons heavier are left out.", "These are the figures of the magnetic order that is given, and can change much with that order.", "The remaining notes are on the crystal's structure and ground state.", "The magnetic orders were compared without spin–orbit coupling, which is strong on W, and can change which is lowest."], "caution": "The crystal's structure or ground state is in some doubt; see the notes after the results.", "values": {"plasma_frequency_eV": 1.85, "rms_fermi_velocity_1e5_m_per_s": 2.76, "resistivity_times_mean_free_path_1e-16_ohm_m2": 41.7, "lowest_plasma_frequency_eV": 1.82, "highest_plasma_frequency_eV": 1.91, "resistivity_times_mean_free_path_along_best_axis_1e-16_ohm_m2": 41.3, "resistivity_times_mean_free_path_along_worst_axis_1e-16_ohm_m2": 42.5, "spin_polarisation_of_current_percent": -10}, "structure": {"cell": {"a": 8.228, "c": 4.406}, "sites": [["Y", "3f", 0.3943, 0, 0], ["Y", "3g", 0.7633, 0, 0.5], ["W", "1a", 0, 0, 0], ["Bi", "2d", "1/3", "2/3", 0.5]], "relaxed_in": "r²SCAN+rVV10", "starting_structure": "a calculated one from the Alexandria database"}, "ground_state": {"method": "r²SCAN+rVV10", "program": "dft", "energy_above_hull_meV_per_atom": 73, "magnetic_order": "ferrimagnetic"}, "notes_on_the_results": {"notes": ["The plasma frequency is 1.82 eV in the ab plane and 1.91 along c, with a root mean square of 1.85.", "The resistivity times λ is 41.3 × 10⁻¹⁶ Ω m² in the ab plane and 42.5 along c, with a harmonic mean of 41.7.", "The mean plasma frequency is 1.25 eV for the majority spin and 1.37 eV for the minority spin, which add in squares. In these sums the two spins have 0.22 and 0.28 states per eV and atom, with root-mean-square velocities of 2.81 and 2.72 × 10⁵ m/s. With one relaxation time, the current's spin polarisation is 10%, in favour of the minority spin.", "The remaining notes are on the crystal's structure and ground state.", "DFT often gives a metal weak moments that the real one lacks, so this one's may not be real."]}, "run_times": {"this_property": ["r²SCAN+rVV10 single point with band energies, 3 runs (9 atoms, 396 k-points, spin-polarised): from 31 s (bands at 42 k-points) to 60 s (bands at 320 k-points) on 16 vCPUs (AMD EPYC), summing to 2.0 min.", "BoltzTraP2, band interpolation and Boltzmann transport, 2 runs (9 atoms): 2 s (9 bands, 42 irreducible k-points) and 2 s (11 bands, 80 irreducible k-points) on 4 vCPUs (AMD EPYC).", "Together these used 33 vCPU-minutes."]}}